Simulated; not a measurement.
{"formula": "C17H11ClO2", "space_group": "P2_1", "property": "band gap", "method": {"name": "HSE06, without phonons or spin–orbit coupling, but for the values that name the coupling", "program": "dft", "known_error": ""}, "notes": ["HSE06's band edges were sought on its k-mesh, at points where the ground state's bands lie at or near their edges, and where its own levels pointed to a narrower gap. So a place that symmetry doesn't fix is usually taken from those bands, and is only rough.", "Coordinates of k are in the reciprocal axes of the conventional cell."], "structure": {"cell": {"a": 8.019, "b": 5.908, "c": 13.503, "beta": 89.76}, "sites": [["C", "2a", 0.027, 0, 0.0864], ["C", "2a", 0.0684, 0.0892, 0.8292], ["C", "2a", 0.0985, 0.6318, 0.1512], ["C", "2a", 0.1073, 0.337, 0.3953], ["C", "2a", 0.1395, 0.4614, 0.8912], ["C", "2a", 0.1464, 0.8364, 0.1086], ["C", "2a", 0.1473, 0.3463, 0.4954], ["C", "2a", 0.153, 0.1515, 0.3363], ["C", "2a", 0.188, 0.2552, 0.8489], ["C", "2a", 0.2349, 0.1637, 0.5321], ["C", "2a", 0.2393, 0.9683, 0.375], ["C", "2a", 0.281, 0.9737, 0.4755], ["C", "2a", 0.3654, 0.2198, 0.8245], ["C", "2a", 0.3685, 0.9331, 0.632], ["C", "2a", 0.367, 0.827, 0.542], ["C", "2a", 0.4277, -0.0182, 0.809], ["C", "2a", 0.4345, 0.8614, 0.725], ["H", "2a", 0.0644, 0.1583, 0.0523], ["H", "2a", 0.0398, 0.477, 0.3626], ["H", "2a", 0.1068, 0.9289, 0.7972], ["H", "2a", 0.112, 0.4882, 0.5417], ["H", "2a", 0.1196, 0.1502, 0.2587], ["H", "2a", 0.192, 0.5056, 0.1685], ["H", "2a", 0.2342, 0.587, 0.9071], ["H", "2a", 0.2771, 0.8686, 0.0937], ["H", "2a", 0.2746, 0.8265, 0.3284], ["H", "2a", 0.4199, 0.663, 0.5265], ["H", "2a", 0.4919, 0.6954, 0.7259], ["O", "2a", 0.289, 0.14, 0.6274], ["O", "2a", 0.4663, 0.3738, 0.8217], ["Cl", "2a", 0.5086, 0.8769, 0.9188]], "relaxed_in": "r²SCAN+rVV10", "starting_structure": "a measured one from the Crystallography Open Database"}, "values": {"band_gap_eV": 3.11, "gap_type": "indirect", "valence_top_at": "zone-boundary point k = (0.5, 0, 0)", "conduction_bottom_at": "zone-boundary point k = (0, 0.5, 0.5)", "least_direct_gap_eV": 3.18, "least_direct_gap_at": "near k = (0.25, 0.4, 0)", "band_gap_with_spin_orbit_eV": 3.11}, "ground_state": {"method": "r²SCAN+rVV10", "program": "dft", "energy_above_hull_meV_per_atom": 255, "band_gap_eV": 2.33, "magnetic_order": "none"}, "notes_on_the_results": {"notes": ["Spin–orbit coupling doesn't change the gap in r²SCAN on this structure, and so is taken not to change HSE06's.", "The remaining notes are on the crystal's structure and ground state.", "Its volume ends 8% smaller than in the measured structure from which it began. The calculation leaves out thermal and zero-point expansion."]}, "run_times": {"this_property": ["HSE06 single point with band energies (62 atoms, 18 k-points, bands at 8 k-points): 1.9 min on 32 vCPUs (Intel Xeon).", "r²SCAN single point, 2 runs (62 atoms): 12 s (60 k-points) and 14 s (18 k-points) on 16 vCPUs.", "r²SCAN single point with band energies, 3 runs (62 atoms, 18 k-points): from 14 s (bands at 46 k-points) to 27 s (bands at 39 k-points) on 16 vCPUs, summing to 67 s.", "r²SCAN+SOC single point with band energies (62 atoms, 18 k-points, with a search for the band edges over many further k-points): 1.7 min on 16 vCPUs (AMD EPYC).", "Together these used 1.9 vCPU-hours.", "Of these, the runs added for a study of the band edges with spin–orbit coupling (methods run: r²SCAN, r²SCAN+SOC) used 52 vCPU-minutes.", "A calculation may also rest on runs that weren't added for it."]}}